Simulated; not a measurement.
{"formula": "TaNb3C4", "space_group": "Cmmm", "property": "electric field gradients and quadrupole couplings", "method": {"name": "r²SCAN", "program": "dft", "known_error": "In our tests on 74 crystals, 83 quadrupole couplings of various elements lay typically 10% from the measured ones, and within 25% four times in five, though small ones can be far off."}, "notes": ["The gradients are for atoms at rest. Vzz is the tensor's principal value of largest size. A coupling is the size of eQVzz/h, for the isotope's tabulated quadrupole moment Q (Stone, IAEA, INDC(NDS)-0833, 2021). A site's number counts its element's sites in the structure's order.", "Spin–orbit coupling is left out, which can move the gradients at and beside Ta. In our tests it moved some heavy elements' by next to nothing, and Bi's in Bi₂Se₃ by over half."], "caution": "Some of these results are doubtful; see the notes after them.", "values": {"sites": {"Ta": {"Vzz_1e21_V_per_m2": 0.45, "asymmetry": 0.02, "isotope": "181Ta", "quadrupole_coupling_size_MHz": 34.8, "highest_NQR_line_MHz": 7.46}, "Nb1": {"Vzz_1e21_V_per_m2": -0.11, "asymmetry": 0.78, "Vzz_axis": "along a", "isotope": "93Nb", "quadrupole_coupling_size_MHz": 0.879, "highest_NQR_line_MHz": 0.139}, "Nb2": {"Vzz_1e21_V_per_m2": -0.2, "asymmetry": 0.77, "Vzz_axis": "at 43° to its shortest bond (to C)", "isotope": "93Nb", "quadrupole_coupling_size_MHz": 1.56, "highest_NQR_line_MHz": 0.247}, "C1": {"Vzz_1e21_V_per_m2": 0.03}, "C2": {"Vzz_1e21_V_per_m2": -0.03}}}, "structure": {"cell": {"a": 6.331, "b": 8.954, "c": 3.167}, "sites": [["Ta", "2a", 0, 0, 0], ["Nb", "2b", 0.5, 0, 0], ["Nb", "4f", 0.25, 0.25, 0.5], ["C", "4h", 0.2469, 0, 0.5], ["C", "4i", 0, 0.2484, 0]], "relaxed_in": "r²SCAN", "starting_structure": "a calculated one from the Alexandria database"}, "ground_state": {"method": "r²SCAN", "program": "dft", "energy_above_hull_meV_per_atom": 12, "magnetic_order": "none"}, "notes_on_the_results": {"notes": ["At Nb1, a coarser mesh of k-points changes the gradient by 9%.", "At Nb2, a coarser mesh of k-points changes the gradient by 7%.", "By Löwdin's projections, Nb1's d orbitals hold 3.93 electrons, and dxy + dx²−y² − (dxz + dyz)/2 − dz² is 0.00, with z along the axis of Vzz; Nb2's d orbitals hold 3.92 electrons, and dxy + dx²−y² − (dxz + dyz)/2 − dz² is 0.00, with z along the axis of Vzz. These counts move charge from anions to cations, so they compare only between sites with like neighbours, and to about 0.03 electron. A positive imbalance makes Vzz more positive, but uneven p orbitals, which aren't counted, often outweigh it.", "At Ta, C1 and C2, a coarser mesh of k-points may change the gradient by up to a quarter, or by 0.04 × 10²¹ V/m² where it is small.", "At C1 the asymmetry comes out as 0.03. Only Vzz is given as a value, and it shows only that the gradient is near zero, since in a metal so small a one may be mostly the k-mesh's noise.", "At C2 the asymmetry comes out as 0.07. Only Vzz is given as a value, and it shows only that the gradient is near zero, since in a metal so small a one may be mostly the k-mesh's noise."]}, "run_times": {"this_property": ["r²SCAN single point with electric field gradients, 2 runs (8 atoms): 8 s (2,000 k-points) and 17 s (4,394 k-points) on 16 vCPUs (AMD EPYC).", "r²SCAN single point (8 atoms, 960 k-points): 17 s on 4 vCPUs (AMD EPYC).", "Together these used 7.8 vCPU-minutes."]}}